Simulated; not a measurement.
{"film": "IrAl", "face": "IrAl(110)", "precursor": "Ir(acac)(CO)2", "co_reactants": ["Al(CH3CH(CH2)CH3)3"], "abbreviations": {"CH3CH(CH2)CH3": "isobutyl, C4H9", "Hacac": "acetylacetone (enol), C5H8O2", "acac": "acetylacetonate, C5H7O2"}, "about": "A calculated cycle of thermal atomic layer deposition (ALD), in growth on one face of the film itself, so it says nothing of nucleation on another material. Its values are calculated, and use a measurement only where they say so. The precursor and the process may never have been tried, and volatility wasn't calculated. * marks an adsorbed species, (g) a gas and (s) a solid. Formulas show which atoms are joined, and no multiple bonds.", "caveat": "In rev-vdW-DF2's tests of this slab with Cl, CO and an adatom, a finer k-mesh than the energies' moved an energy of adsorption by up to 0.04 eV (2.2%), a wider cell (where the site was the same) by 0.02 eV (1.0%), and more held layers by 0.08 eV (4.1%), where the percentages are of those energies' mean size.", "series": ["Thermal ALD on IrAl(110) with Al(CH3CH(CH2)CH3)3, in which the metal's precursor changes", "Thermal ALD on IrAl(110) from Ir(acac)(CO)2, in which the co-reactant changes", "Thermal ALD from Ir(acac)(CO)2 and Al(CH3CH(CH2)CH3)3, in which the film or its face changes"], "conditions": "Ir(acac)(CO)2 at 10 Pa for 2 s, then Al(CH3CH(CH2)CH3)3 at 100 Pa for 10 s, each followed by 5 s in vacuum.", "method": {"slab": "The slab was cut from the crystal at rev-vdW-DF2's lattice (a = 3.006 Å), and is 6.5 Å thick, with its lowest 50% of atoms held and Al and Ir outermost. In rev-vdW-DF2 it had the lowest surface energy, by only 1 to 3%, of 8 endings of 5 low-index faces that aren't polar, each in its smallest cell, at chemical potentials midway between those of the film's equilibria with its two neighbouring solids.", "dft": "Plane-wave PAW DFT in our DFT code. Each adsorbed fragment and each step was calculated alone on a slab about 11 to 14 Å wide. Learned potentials proposed poses and paths, and rev-vdW-DF2 gave the structures and the adsorbates' harmonic vibrations. r²SCAN+rVV10, optB88-vdW and RPBE are single points on those. optB88-vdW is close kin to rev-vdW-DF2, so their agreement shows little. RPBE has no dispersion, and can leave a molecule unbound on those structures, which acts as a false barrier to its landing, so its kinetics means little for bulky precursors.", "network": "The steps were listed by rule: the loss of each ligand, the scissions of small fragments, chosen transfers of H and of ligands, and the ways to volatile products. A step outside that list may be faster. A metal complex or silane that any of our cycles doses is taken only in the pose in which it lands, even where a step makes it on the face. Some have a form that is lower by 0.2 to about 2 eV, so such a step can be far too slow. A larger ligand breaks down only by the one or two routes that a rough search with the learned potential PET-MAD found easiest, and takes H in one order. That choice matters: for one Ru precursor, adding other cycles' carbon fragments cut the growth 7 to 600 times, and the precursor's own deposition thousands of times. The co-reactant by itself runs on all this cycle's steps, which depend on the precursor's ligands, so its own deposit, and whether growth counts as self-limited, can differ greatly between cycles on one face.", "rates": "Harmonic transition-state theory, on the adsorbates' own modes less a saddle's lowest, with those under 50 cm⁻¹ raised to that, and ideal gases with their full entropy. There's no tunnelling, and equivalent paths count once. Diffusion and a molecule's landing in its adsorbed state are assumed to have no barrier. An atom joins or leaves a solid, with no barrier, as a bare adatom. On a flat face a lone one usually lies well above the solid, so the last ligand may leave more easily at a real step or island. A metal atom can also do so with one of the face's O, as at a kink, and in a further run with one halogen. Either can give etching, which may or may not be real. Where DFT's layers of a compound film's own elements, or of Al or Zn, gather into islands, atoms also pass straight between those and the solids, which can speed etching as well as growth, though a step's values are a lone adatom's. Other atoms first have to leave theirs.", "simulation": "Our own mean-field rate equations, with 15 sites a nm² and nothing fitted to measurements, ran from the clean face for up to 100 cycles. Residues can go on building up for thousands, so even a growth that isn't marked as still changing may later fall, or stop. By-products never return, one with a metal, Si or B but no C or H leaves no faster than its vapour pressure in that functional allows (where it isn't also a reactant, and the calculated solids and 100 Pa of O2 can make it up; RPBE's is often many powers of ten above the others', and can give false etching), and the face keeps its structure. In a cycle, residues stay on top and block the face, and a solid that their chemical potentials favour is only noted. The precursor was also run by itself, on the steps that all its cycles on this face share, and once more with its metal's carbides, nitrides, oxides and phosphides free to grow and one atomic layer of the film within reach. Any carbon of its own can also become graphite, with no barrier, in a third such run, and in no other. In those three its own O, and its N except on a nitride, are crowded as its other fragments are. No other solid has a surface of its own, so the model can miss the growth of an oxide that ends a real window. The cycles ended sooner only where they repeated exactly, or were very slow to integrate. Any others are marked as still changing if their deposit varied by over 5% plus 0.005 atoms a nm² in the last 30, unless they swing. A swing's mean can depend on the time steps. The metal and each calculated compound of the film's two elements can grow, with no barrier to nucleation or to mixing, though a bare metal atom reaches a compound only through its pure solid, and one atomic layer of the earlier film can react in each cycle, or in the whole of a reactant's run by itself. Many windows rest on that depth. Bare foreign adatoms that are under 1e-20 a site name no solid, unless the face also holds islands of them, or bare carbon chains.", "crowding": "A fragment's binding weakens as in DFT's layers of it, or of one with the same two or more atoms other than H, and steeply beyond the densest, which a small cell can make too sharp for a large ligand. Any other, and NH3, is raised by the layer's spreading pressure times its van der Waals footprint, and if it's volatile by at most its binding. Any attraction in DFT's layers is left out, unless single atoms gather into islands. A gas with a calculated vapour pressure counts as volatile above 1e-4 Pa, a sharp switch that can itself start or stop the growth. Only this cycle's own layers lend their curves, so another cycle on this face may crowd the same fragment differently. A molecule that may lie on top of the layer takes almost no room, so one that evaporates slowly can pile up past a layer. A metal complex's saddle is raised as its reactants are, and any other by the mean of its two sides. There are no hydrogen bonds between unlike species, so NH3 and H2O are hindered too much. In 5678 of our rev-vdW-DF2 calculations of a fragment or a saddle in a layer of another, made after this rule was chosen, the mean rise was 0.52 eV, and 0.80 eV by this rule, whose mean error was 0.50 eV (77% of the rises' mean size). 40% of those layers were of O, CO, Cl or F, and 75% on pure metals. A full layer can jam, since a step's products need their whole size in it, which can give a false lack of growth. Growth can be very sensitive to those sizes: making one residue 7% smaller cut one cycle's a hundredfold, and giving fragments that differ only in H their own sizes, in place of one, moved some onsets by over 200 K, in several functionals alike. The model also assumes that H crowds only H, that bare metal atoms crowd only each other, that a co-reactant's own O, N, halogen, Si, B, Al or Zn species crowd only each other (but for O beside a halide or oxide precursor), and that all the rest crowd each other. In DFT's layers those groups do crowd each other. The assumption stands in for a real layer's defects and for reactions on top of it, so the groups' amounts can add up to more than a real face holds. One further run has a single group. Where a layer was calculated in two cells, and its lone fragment binds more strongly in the wider one than in the narrower, that gain is left out, as is any smaller repulsion."}, "checks_against_measurements": ["This model missed our pass mark against published processes (70% of each outcome right, and temperatures within 50 K, better than guessing their median and 75% in order). So did an earlier version, whose cases guided its changes. It ran at its own doses, on flat faces, and is fitted to no case, but wasn't built blind to any. Growth counted, self-limited or not, at any temperature that the paper tried, unless one foreign solid stayed favoured. The figures are rev-vdW-DF2's. Its new cases are too few for a pass. Of 6 processes that grew the metal, it grew it in 3, but all of those are just old cases with one more dose. In 6 that grew an oxide or a nitride, it grew no metal, but nothing else either. For 7 precursors, its temperatures of decomposition were a mean 219 K from the published ones (42% of the absolute temperature; +162 K with its sign), or 120 K (23%; +40 K) if their carbon can become graphite, against 85 K for guessing their median. Many of the published ones are only upper bounds, and one is disputed. On the old cases, which are no test of the changes, it grew the metal in 19 of the 24 that did (RPBE in 4, and rev-vdW-DF2 in 2 if every adsorbate crowds every other), and wrongly in 3 of the 11 that didn't. It was off by 78 K (16%; +58 K) in 18 lowest reported temperatures of growth, against 47 K for guessing, and by 267 K (50%; +255 K) in 8 of decomposition, or 126 K (24%; +37 K) with graphite, against 86 K. Temperatures outside 50 to 650 °C count as those ends, and without graphite 9 of the 15 precursors didn't decompose below 650 °C. Most of the processes that grew the metal burn the ligands of Ru, Rh or Ir, and none confirms the model's growth from a chloride, or of a silicide or an aluminide.", "Against the tabulated enthalpies of 26 whole reactions of 12 precursors (halides, carbonyls and RuO₄), for each molecule of precursor, the mean absolute error was 1.57 eV (47% of the mean size) in rev-vdW-DF2, 1.59 (47%) in r²SCAN+rVV10, 1.94 (57%) in optB88-vdW and 1.76 (52%) in RPBE. Every one was too far uphill in every method, so the methods' spread doesn't show this error. VASP repeated three of them in all but RPBE, and was a further 0.05 to 0.36 eV uphill (2% to 13% of the error). In rev-vdW-DF2, 93 differences between them of over 0.3 eV (5.1 on average) were 15% off, and 95% had the right sign. So rev-vdW-DF2 missed our pass mark (0.5 eV and 15%). For 3 that burn two precursors' ligands, the mean absolute error was 5.53 eV (8.9% of the mean size) in rev-vdW-DF2, 4.46 (7.1%) in r²SCAN+rVV10, 5.67 (9.1%) in optB88-vdW and 4.88 (7.8%) in RPBE. So rev-vdW-DF2 missed our pass mark (the same).", "Against 15 barriers of small molecules on Ru, Rh, Ir and NiAl, derived from measurements (three are those of functionals that match molecular beams, one of them RPBE), the mean absolute error was 0.41 eV (46% of the mean size) in rev-vdW-DF2, 0.50 (55%) in r²SCAN+rVV10, 0.35 (39%) in optB88-vdW and 0.16 (18%) in RPBE. On average rev-vdW-DF2 put the 7 from the gas 0.56 eV (77%) too low, the 5 splittings on the surface 0.29 eV (31%) too low and the 3 recombinations 0.28 eV (22%) too high. In rev-vdW-DF2, 29 differences between them of over 0.2 eV (0.87 on average) were 58% off, and 86% had the right sign. So rev-vdW-DF2 missed our pass mark (0.2 eV and 25%, with differences under 50% off and 85% right in sign). RPBE met it. Trends between faces are barely tested. No measured case had a halogen, a precursor or a large ligand, or was on Mo or a silicide.", "Against 9 binding energies of H, O and small molecules on Ru, Rh and Ir, derived from measurements, the mean absolute error was 0.33 eV (29% of the mean size) in rev-vdW-DF2, 0.49 (43%) in r²SCAN+rVV10, 0.33 (29%) in optB88-vdW and 0.29 (25%) in RPBE. In rev-vdW-DF2, all of them were too strong. RPBE's error is mostly that of NH₃ and two alkanes, which it binds too weakly or not at all. In rev-vdW-DF2, 7 differences between them of over 0.2 eV (0.61 on average) were 25% off, and 100% had the right sign. So rev-vdW-DF2 missed our pass mark (0.2 eV and 25%, with differences under 50% off and 85% right in sign). Trends between faces are barely tested. No measured case had a halogen, a precursor or a large ligand, or was on Mo or a compound."], "this_network": {"fragments": 80, "steps": {"with a saddle": 111, "with no saddle on their lowest proposed path": 2, "with an estimated top": 1}, "layers": 14}, "how_steps_are_given": "Each functional's list is the reaction energy and the barrier (electronic, in eV), and log10 of the rate constant per second at 200, 300 and 400 °C. All are for the bare face, and count from reactants that lie apart, so crowding changes them. A rate is the constant times each reactant's coverage, and a landing's is for one site at its dose's pressure. The bonds and the prefactor are rev-vdW-DF2's, and the prefactor goes with the electronic barrier at 300 °C. The lists of fastest steps rank only scissions, chosen transfers and desorption, and not additions or most other reverse steps, which may be faster.", "cycle": {"simulation": "rev-vdW-DF2's at 400 °C", "outcome": "no growth of IrAl, with solid C favoured", "route": "A closed route for one unit of film, which doesn't run at any useful rate. It's pieced together from the commonest steps in any of that simulation's cycles, with a preference for taking up a co-reactant and for ordinary by-products.", "net": {"reaction": "Al(CH3CH(CH2)CH3)3(g) + Ir(acac)(CO)2(g) → IrAl(s) + CH3C(O)CHCCH2(g) + 2 CH3C(CH2)CH3(g) + CH3CCH(g) + 3 CO(g) + 4 H2(g)", "electronic energy, and free energy at 200, 300 and 400 °C with each gas at 1 bar, in eV": {"rev-vdW-DF2": [7.56, 0.01, -1.3, -2.62], "r²SCAN+rVV10": [8.23, 0.68, -0.63, -1.95], "optB88-vdW": [7.56, 0.01, -1.3, -2.62], "RPBE": [6.37, -1.18, -2.49, -3.81]}, "agreement": "The functionals agree on the sign at 300 °C, where they differ by up to 1.86 eV, or 130% of its mean size.", "by_other_methods": {"about": "Enthalpy at 298 K, partly from measurement. The gases and the solid's free atoms are in each method, in Gaussians, with rev-vdW-DF2's vibrations. The atoms condense by their elements' measured enthalpies of sublimation (CRC Handbook, 2000), and a compound forms from its elements in rev-vdW-DF2. It has no spin–orbit coupling, whose lowering of a heavy atom would put deposition further downhill. No rate or simulation uses it. Against the tabulated enthalpies of 12 reductions of gaseous halides and oxides by H₂, the mean absolute error was 0.46 eV (20% of the mean size) in ωB97M-V, 0.55 (23%) in ωB97M(2) and 0.35 (15%) in CCSD(T). So ωB97M-V missed our pass mark (0.5 eV and 15%). On the 26 reactions by which the slabs' methods were checked, the mean absolute error was 0.72 eV (21% of the mean size) in ωB97M-V, 0.85 (25%) in ωB97M(2) and 0.32 (9.4%) in CCSD(T). On the 3 that burn ligands, the mean absolute error was 1.68 eV (2.7% of the mean size) in ωB97M-V, 1.68 (2.7%) in ωB97M(2) and 0.32 (2.1%) in CCSD(T) (on the 1 that gave a value). No scored case had Rh or Ir.", "enthalpy_at_25_°C_eV": {"CCSD(T)": 5.99, "ωB97M-V": 6.05, "ωB97M(2)": 6.76}}}, "doses": [{"dose": "Ir(acac)(CO)2", "sum": "Ir(acac)(CO)2(g) + Al* → IrAl(s) + CH3C(O)CHCCH2(g) + 2 CO(g) + 1/2 H2(g) + O*", "steps": [{"step": "Ir(acac)(CO)2(g) → Ir(acac)(CO)2*", "rev-vdW-DF2": [-2.72, 0.0, 3.6, 3.6, 3.6], "r²SCAN+rVV10": [-3.15, 0.0, 3.6, 3.6, 3.6], "optB88-vdW": [-2.68, 0.0, 3.6, 3.6, 3.6], "RPBE": [-0.92, 0.0, 3.6, 3.6, 3.6]}, {"step": "Ir(acac)(CO)2* → Ir(acac)(CO)* + CO*", "rev-vdW-DF2": [-0.54, 0.53, 7.5, 8.5, 9.2], "r²SCAN+rVV10": [-0.71, 0.53, 7.5, 8.5, 9.2], "optB88-vdW": [-0.46, 0.49, 7.9, 8.8, 9.5], "RPBE": [-0.02, 0.42, 8.6, 9.4, 10.0], "bonds_at_the_saddle": "Ir–C 3.19 Å", "log10_prefactor": 13.1}, {"step": "Ir(acac)(CO)* → Ir(CO)* + acac*", "rev-vdW-DF2": [0.06, 0.86, 5.6, 7.2, 8.3], "r²SCAN+rVV10": [0.21, 1.08, 3.3, 5.3, 6.7], "optB88-vdW": [-0.01, 0.71, 7.3, 8.6, 9.5], "RPBE": [-0.08, 0.28, 11.8, 12.3, 12.7], "bonds_at_the_saddle": "Ir–O 3.54 Å", "log10_prefactor": 14.8}, {"step": "acac* → CH3C(O)CHC(CH2)O* + H*", "rev-vdW-DF2": [-0.39, 0.64, 7.4, 8.4, 9.1], "r²SCAN+rVV10": [-0.47, 0.56, 8.2, 9.1, 9.7], "optB88-vdW": [-0.38, 0.67, 7.0, 8.1, 8.9], "RPBE": [-0.39, 0.62, 7.5, 8.5, 9.2], "bonds_at_the_saddle": "C–H 1.44 Å", "log10_prefactor": 14.0}, {"step": "CH3C(O)CHC(CH2)O* → CH3C(O)CHCCH2* + O*", "rev-vdW-DF2": [0.03, 1.01, 2.9, 4.7, 5.9], "r²SCAN+rVV10": [0.11, 1.06, 2.4, 4.3, 5.6], "optB88-vdW": [-0.06, 0.97, 3.4, 5.1, 6.3], "RPBE": [-0.17, 1.17, 1.3, 3.3, 4.8], "bonds_at_the_saddle": "C–O 1.79 Å", "log10_prefactor": 13.6}, {"step": "CH3C(O)CHCCH2* → CH3C(O)CHCCH2(g)", "rev-vdW-DF2": [2.76, 2.76, -9.1, -4.1, -0.6], "r²SCAN+rVV10": [3.01, 3.01, -11.7, -6.3, -2.5], "optB88-vdW": [2.74, 2.74, -8.8, -3.9, -0.4], "RPBE": [1.58, 1.58, 3.6, 6.3, 8.3], "log10_prefactor": 20.2}, {"step": "Ir(CO)* → Ir* + CO*", "rev-vdW-DF2": [0.16, 0.66, 5.6, 6.8, 7.7], "r²SCAN+rVV10": [0.14, 0.62, 6.0, 7.2, 8.0], "optB88-vdW": [0.18, 0.73, 4.9, 6.2, 7.2], "RPBE": [0.21, 0.85, 3.6, 5.1, 6.2], "bonds_at_the_saddle": "Ir–C 2.38 Å", "log10_prefactor": 12.6}, {"step": "CO* → CO(g)", "times": "2", "rev-vdW-DF2": [2.19, 2.19, -6.7, -2.8, -0.1], "r²SCAN+rVV10": [2.42, 2.42, -9.0, -4.7, -1.7], "optB88-vdW": [2.11, 2.11, -5.8, -2.0, 0.6], "RPBE": [1.85, 1.85, -3.1, 0.2, 2.5], "log10_prefactor": 16.5}, {"step": "2 H* → H2*, with no saddle by assumption", "times": "1/2", "note": "Many starts of H2* fell apart as they relaxed on the learned potential PET-MAD, so the simulation lets it split and rejoin with no saddle, beside any path that has one. DFT didn't test that.", "reaction_energy_eV": {"rev-vdW-DF2": 1.2, "r²SCAN+rVV10": 1.43, "optB88-vdW": 1.09, "RPBE": 1.04}}, {"step": "H2* → H2(g)", "times": "1/2", "rev-vdW-DF2": [0.04, 0.04, 11.7, 11.6, 11.5], "r²SCAN+rVV10": [0.04, 0.04, 11.7, 11.6, 11.5], "optB88-vdW": [0.06, 0.06, 11.5, 11.5, 11.4], "RPBE": [-0.01, 0.0, 12.2, 12.0, 11.9], "log10_prefactor": 11.9}, {"step": "Ir* → Ir(s)", "reaction_energy_eV": {"rev-vdW-DF2": -1.71, "r²SCAN+rVV10": -1.82, "optB88-vdW": -1.55, "RPBE": -1.53}}, {"step": "Ir(s) + Al* → IrAl(s)", "reaction_energy_eV": {"rev-vdW-DF2": -0.97, "r²SCAN+rVV10": -1.13, "optB88-vdW": -0.99, "RPBE": -1.17}}]}, {"dose": "Al(CH3CH(CH2)CH3)3", "sum": "Al(CH3CH(CH2)CH3)3(g) + O* → Al* + 2 CH3C(CH2)CH3(g) + CH3CCH(g) + CO(g) + 7/2 H2(g)", "steps": [{"step": "Al(CH3CH(CH2)CH3)3(g) → Al(CH3CH(CH2)CH3)3*", "rev-vdW-DF2": [-1.79, 0.0, 4.8, 4.7, 4.7], "r²SCAN+rVV10": [-2.09, 0.0, 4.8, 4.7, 4.7], "optB88-vdW": [-1.9, 0.0, 4.8, 4.7, 4.7], "RPBE": [0.44, 0.44, -5.7, -4.9, -4.4]}, {"step": "Al(CH3CH(CH2)CH3)3* → Al(CH3CH(CH2)CH3)2* + CH3CH(CH2)CH3*", "note": "Its lowest proposed path had no saddle. Any further barrier is the height of a pose on that path over the lowest one.", "rev-vdW-DF2": [-1.04, 0.0, 12.7, 12.7, 12.7], "r²SCAN+rVV10": [-1.13, 0.0, 12.2, 12.3, 12.3], "optB88-vdW": [-0.95, 0.0, 12.8, 12.8, 12.8], "RPBE": [-1.08, 0.0, 13.0, 13.1, 13.1], "log10_prefactor": 12.7}, {"step": "Al(CH3CH(CH2)CH3)2* → Al(CH3CH(CH2)CH3)* + CH3CH(CH2)CH3*", "rev-vdW-DF2": [-0.29, 0.45, 7.8, 8.7, 9.4], "r²SCAN+rVV10": [-0.32, 0.43, 8.1, 8.9, 9.5], "optB88-vdW": [-0.19, 0.52, 7.1, 8.1, 8.9], "RPBE": [-0.71, 0.36, 8.8, 9.5, 10.0], "bonds_at_the_saddle": "Al–C 2.69 Å", "log10_prefactor": 12.7}, {"step": "Al(CH3CH(CH2)CH3)* → Al* + CH3CH(CH2)CH3*", "rev-vdW-DF2": [0.69, 1.55, -3.1, -0.3, 1.6], "r²SCAN+rVV10": [0.76, 1.8, -5.8, -2.6, -0.3], "optB88-vdW": [0.77, 1.59, -3.5, -0.7, 1.3], "RPBE": [1.15, 2.05, -8.5, -4.8, -2.2], "bonds_at_the_saddle": "Al–C 3.03 Å", "log10_prefactor": 13.3}, {"step": "CH3CH(CH2)CH3* → CH3CH(CH2)CH2* + H*", "rev-vdW-DF2": [-0.27, 0.47, 8.1, 8.8, 9.4], "r²SCAN+rVV10": [-0.33, 0.39, 9.0, 9.5, 10.0], "optB88-vdW": [-0.18, 0.59, 6.9, 7.8, 8.5], "RPBE": [-0.1, 0.61, 6.7, 7.6, 8.3], "bonds_at_the_saddle": "C–H 1.51 Å", "log10_prefactor": 13.0}, {"step": "CH3CH(CH2)CH2* → CH3C(CH2)CH2* + H*", "rev-vdW-DF2": [-0.59, 0.74, 5.1, 6.3, 7.2], "r²SCAN+rVV10": [-0.73, 0.64, 6.2, 7.2, 8.0], "optB88-vdW": [-0.51, 0.84, 4.0, 5.5, 6.5], "RPBE": [-0.41, 0.88, 3.6, 5.1, 6.2], "bonds_at_the_saddle": "C–H 1.25 Å", "log10_prefactor": 12.8}, {"step": "CH3CH(CH2)CH3* → CH3C(CH2)CH3* + H*", "times": "2", "rev-vdW-DF2": [-0.58, 0.51, 9.1, 9.8, 10.4], "r²SCAN+rVV10": [-0.73, 0.48, 9.4, 10.1, 10.6], "optB88-vdW": [-0.48, 0.55, 8.6, 9.4, 10.0], "RPBE": [-0.33, 0.65, 7.6, 8.6, 9.3], "bonds_at_the_saddle": "C–H 1.73 Å", "log10_prefactor": 14.3}, {"step": "CH3C(CH2)CH2* → CH3C(CH)CH2* + H*", "rev-vdW-DF2": [0.1, 0.71, 7.1, 8.2, 9.0], "r²SCAN+rVV10": [0.06, 0.69, 7.3, 8.4, 9.2], "optB88-vdW": [0.12, 0.76, 6.6, 7.8, 8.6], "RPBE": [0.05, 0.66, 7.6, 8.6, 9.3], "bonds_at_the_saddle": "C–H 1.48 Å", "log10_prefactor": 14.4}, {"step": "CH3C(CH2)CH3* → CH3C(CH2)CH3(g)", "times": "2", "rev-vdW-DF2": [1.17, 1.17, 5.9, 7.9, 9.3], "r²SCAN+rVV10": [1.4, 1.4, 3.4, 5.8, 7.6], "optB88-vdW": [1.1, 1.1, 6.6, 8.5, 9.8], "RPBE": [0.11, 0.11, 13.0, 13.1, 13.1], "log10_prefactor": 18.2}, {"step": "CH3C(CH)CH2* → CH3C(CH)CH* + H*", "rev-vdW-DF2": [-0.27, 0.43, 10.3, 10.9, 11.4], "r²SCAN+rVV10": [-0.33, 0.36, 11.1, 11.6, 11.9], "optB88-vdW": [-0.25, 0.52, 9.3, 10.1, 10.7], "RPBE": [-0.35, 0.46, 10.0, 10.7, 11.2], "bonds_at_the_saddle": "C–H 1.53 Å", "log10_prefactor": 14.7}, {"step": "CH3C(CH)CH* → CH3CCH* + CH*", "rev-vdW-DF2": [0.08, 1.25, -0.7, 1.5, 3.1], "r²SCAN+rVV10": [-0.11, 1.2, -0.2, 2.0, 3.5], "optB88-vdW": [0.21, 1.38, -2.0, 0.4, 2.1], "RPBE": [0.28, 1.53, -3.7, -1.0, 1.0], "bonds_at_the_saddle": "C–C 2.10 Å", "log10_prefactor": 12.5}, {"step": "CH3CCH* → CH3CCH(g)", "rev-vdW-DF2": [2.69, 2.69, -10.2, -5.4, -2.0], "r²SCAN+rVV10": [3.02, 3.02, -13.8, -8.3, -4.5], "optB88-vdW": [2.55, 2.55, -8.7, -4.2, -1.0], "RPBE": [1.82, 1.82, -0.9, 2.3, 4.5], "log10_prefactor": 18.3}, {"step": "CH* + O* → HCO*", "rev-vdW-DF2": [-0.03, 1.04, 1.4, 3.3, 4.7], "r²SCAN+rVV10": [0.04, 1.15, 0.2, 2.4, 3.9], "optB88-vdW": [-0.04, 1.08, 0.9, 2.9, 4.4], "RPBE": [-0.22, 1.06, 1.1, 3.1, 4.5], "bonds_at_the_saddle": "C–O 1.81 Å", "log10_prefactor": 12.5}, {"step": "HCO* → CO* + H*", "rev-vdW-DF2": [-1.11, 0.82, 5.7, 7.1, 8.0], "r²SCAN+rVV10": [-1.27, 0.89, 4.9, 6.4, 7.5], "optB88-vdW": [-1.03, 0.87, 5.2, 6.6, 7.7], "RPBE": [-1.27, 0.71, 6.9, 8.0, 8.9], "bonds_at_the_saddle": "C–H 1.20 Å", "log10_prefactor": 14.2}, {"step": "CO* → CO(g)", "values": "as above"}, {"step": "2 H* → H2*, with no saddle by assumption", "times": "7/2", "values": "as above"}, {"step": "H2* → H2(g)", "times": "7/2", "values": "as above"}]}]}, "competing_reactions": {"fastest_steps_of_each_reactant_and_ligand": {"Ir(acac)(CO)2*": [{"step": "Ir(acac)(CO)2* → Ir(acac)(CO)* + CO*", "values": "as above"}, {"step": "Ir(acac)(CO)2* → Ir(CH3C(O)CHC(CH2)O)(CO)2* + H*", "rev-vdW-DF2": [-0.55, 0.75, 5.4, 6.5, 7.2], "r²SCAN+rVV10": [-0.6, 0.77, 5.2, 6.3, 7.1], "optB88-vdW": [-0.47, 0.84, 4.5, 5.7, 6.6], "RPBE": [0.13, 1.39, -1.4, 0.8, 2.4], "bonds_at_the_saddle": "C–H 1.51 Å", "log10_prefactor": 13.1}, {"step": "Ir(acac)(CO)2* → Ir(CO)2* + acac*", "note": "Its top is the highest of several saddles.", "rev-vdW-DF2": [-0.51, 0.95, 1.7, 3.4, 4.6], "r²SCAN+rVV10": [-0.5, 1.06, 0.6, 2.5, 3.8], "optB88-vdW": [-0.51, 0.9, 2.3, 3.9, 5.0], "RPBE": [-0.12, 1.48, -4.0, -1.3, 0.6], "bonds_at_the_saddle": "Ir–O 2.10 Å", "log10_prefactor": 11.8}, {"step": "Ir(acac)(CO)2* → Ir(acac)(CO)2(g)", "rev-vdW-DF2": [2.72, 2.72, -9.5, -4.6, -1.1], "r²SCAN+rVV10": [3.15, 3.15, -14.1, -8.4, -4.4], "optB88-vdW": [2.68, 2.68, -9.1, -4.2, -0.8], "RPBE": [0.92, 0.92, 9.6, 11.2, 12.3], "log10_prefactor": 19.3}], "Al(CH3CH(CH2)CH3)3*": [{"step": "Al(CH3CH(CH2)CH3)3* → Al(CH3CH(CH2)CH3)2* + CH3CH(CH2)CH3*", "values": "as above"}, {"step": "Al(CH3CH(CH2)CH3)3* → Al(CH3CH(CH2)CH3)3(g)", "rev-vdW-DF2": [1.79, 1.79, -0.3, 3.1, 5.6], "r²SCAN+rVV10": [2.09, 2.09, -3.6, 0.5, 3.3], "optB88-vdW": [1.9, 1.9, -1.5, 2.2, 4.7], "RPBE": [-0.44, 0.0, 13.0, 13.1, 13.1], "log10_prefactor": 18.9}], "acac*": [{"step": "acac* → CH3CCHC(CH3)O* + O*", "rev-vdW-DF2": [-0.26, 0.33, 9.6, 10.2, 10.6], "r²SCAN+rVV10": [-0.3, 0.38, 9.1, 9.8, 10.2], "optB88-vdW": [-0.31, 0.25, 10.5, 10.9, 11.2], "RPBE": [-0.28, 0.42, 8.7, 9.4, 9.9], "bonds_at_the_saddle": "C–O 1.87 Å", "log10_prefactor": 13.1}, {"step": "acac* → CH3C(O)CHC(CH2)O* + H*", "values": "as above"}], "CO*": [{"step": "CO* → CO(g)", "values": "as above"}, {"step": "CO* → C* + O*", "rev-vdW-DF2": [1.5, 2.81, -17.1, -12.0, -8.4], "r²SCAN+rVV10": [1.54, 3.0, -19.1, -13.7, -9.8], "optB88-vdW": [1.4, 2.82, -17.2, -12.1, -8.5], "RPBE": [2.09, 3.19, -21.1, -15.4, -11.3], "bonds_at_the_saddle": "C–O 1.79 Å", "log10_prefactor": 12.7}], "CH3CH(CH2)CH3*": [{"step": "CH3CH(CH2)CH3* → CH3C(CH2)CH3* + H*", "values": "as above"}, {"step": "CH3CH(CH2)CH3* → CH3CH(CH2)CH2* + H*", "values": "as above"}]}, "the_precursor_alone": {"about": "One dose and purge of the precursor on the clean face at 400 °C, in rev-vdW-DF2's simulation.", "gases_given_off_less_taken_up_per_nm2": {"H2(g)": 4.7, "CO(g)": 3.9, "Ir(acac)(CO)2(g)": -2.0, "CH3C(O)CHCCH2(g)": 0.079}, "left_on_each_nm2": {"O*": 3.8, "CHCCHCC*": 1.9, "Ir*": 0.063}, "one_of_its_routes": "Ir(acac)(CO)2(g) → Ir(s) + CHCCHCC* + 2 CO(g) + 5/2 H2(g) + 2 O*", "steps": [{"step": "Ir(acac)(CO)2(g) → Ir(acac)(CO)2*", "values": "as above"}, {"step": "Ir(acac)(CO)2* → Ir(acac)(CO)* + CO*", "values": "as above"}, {"step": "Ir(acac)(CO)* → Ir(CO)* + acac*", "values": "as above"}, {"step": "acac* → CH3CCHC(CH3)O* + O*", "values": "as above"}, {"step": "CH3CCHC(CH3)O* → CH3CCHCCH3* + O*", "rev-vdW-DF2": [-0.52, 0.48, 7.9, 8.7, 9.3], "r²SCAN+rVV10": [-0.55, 0.54, 7.2, 8.2, 8.9], "optB88-vdW": [-0.64, 0.41, 8.5, 9.3, 9.8], "RPBE": [-0.5, 0.62, 6.3, 7.4, 8.2], "bonds_at_the_saddle": "C–O 1.75 Å", "log10_prefactor": 12.9}, {"step": "CH3CCHCCH3* → CH3CCHCCH2* + H*", "rev-vdW-DF2": [0.3, 1.13, 2.0, 3.8, 5.1], "r²SCAN+rVV10": [0.23, 1.17, 1.6, 3.5, 4.8], "optB88-vdW": [0.42, 1.22, 1.0, 3.0, 4.4], "RPBE": [0.49, 1.3, 0.2, 2.3, 3.8], "bonds_at_the_saddle": "C–H 1.54 Å", "log10_prefactor": 13.7}, {"step": "CH3CCHCCH2* → CH3CCHCCH* + H*", "rev-vdW-DF2": [-0.34, 0.48, 9.0, 9.7, 10.2], "r²SCAN+rVV10": [-0.51, 0.48, 8.9, 9.6, 10.1], "optB88-vdW": [-0.25, 0.51, 8.6, 9.4, 9.9], "RPBE": [-0.24, 0.56, 8.1, 9.0, 9.6], "bonds_at_the_saddle": "C–H 1.55 Å", "log10_prefactor": 13.9}, {"step": "CH3CCHCCH* → CH2CCHCCH* + H*", "rev-vdW-DF2": [0.08, 0.88, 3.6, 5.0, 6.1], "r²SCAN+rVV10": [0.08, 0.93, 3.1, 4.6, 5.7], "optB88-vdW": [0.1, 0.94, 3.0, 4.5, 5.6], "RPBE": [0.25, 1.06, 1.7, 3.4, 4.7], "bonds_at_the_saddle": "C–H 1.52 Å", "log10_prefactor": 12.8}, {"step": "CH2CCHCCH* → CHCCHCCH* + H*", "rev-vdW-DF2": [-0.09, 0.53, 8.7, 9.4, 10.0], "r²SCAN+rVV10": [-0.15, 0.47, 9.3, 10.0, 10.5], "optB88-vdW": [0.01, 0.67, 7.2, 8.3, 9.0], "RPBE": [-0.05, 0.56, 8.4, 9.2, 9.8], "bonds_at_the_saddle": "C–H 1.48 Å", "log10_prefactor": 14.1}, {"step": "CHCCHCCH* → CHCCHCC* + H*", "rev-vdW-DF2": [0.14, 1.25, 1.5, 3.6, 5.2], "r²SCAN+rVV10": [0.01, 1.31, 1.0, 3.2, 4.8], "optB88-vdW": [0.19, 1.23, 1.8, 3.9, 5.3], "RPBE": [0.15, 1.25, 1.5, 3.6, 5.2], "bonds_at_the_saddle": "C–H 1.38 Å", "log10_prefactor": 14.7}, {"step": "Ir(CO)* → Ir* + CO*", "values": "as above"}, {"step": "CO* → CO(g)", "times": "2", "values": "as above"}, {"step": "2 H* → H2*, with no saddle by assumption", "times": "5/2", "values": "as above"}, {"step": "H2* → H2(g)", "times": "5/2", "values": "as above"}, {"step": "Ir* → Ir(s)", "values": "as above"}]}, "by_thermodynamics": {"about": "Each reactant's most favourable overall reaction by itself or with the film, whatever its rate, among the calculated solids and this network's gases, by rev-vdW-DF2's free energy at 300 °C.", "Ir(acac)(CO)2": {"reaction": "8/3 IrAl(s) + Ir(acac)(CO)2(g) → 4/3 Al2O3(s) + 11/3 Ir(s) + 21/4 C(s) + 7/4 CH4(g)", "electronic energy, and free energy at 200, 300 and 400 °C with each gas at 1 bar, in eV": {"rev-vdW-DF2": [-11.32, -10.96, -10.86, -10.76], "r²SCAN+rVV10": [-12.01, -11.65, -11.56, -11.46], "optB88-vdW": [-11.88, -11.52, -11.43, -11.33], "RPBE": [-7.73, -7.38, -7.28, -7.18]}, "agreement": "The functionals agree on the sign at 300 °C, where they differ by up to 4.28 eV, or 42% of its mean size."}, "Al(CH3CH(CH2)CH3)3": {"reaction": "1/2 IrAl(s) + Al(CH3CH(CH2)CH3)3(g) → 1/2 IrAl3(s) + 21/4 C(s) + 27/4 CH4(g)", "electronic energy, and free energy at 200, 300 and 400 °C with each gas at 1 bar, in eV": {"rev-vdW-DF2": [-3.01, -6.89, -7.61, -8.3], "r²SCAN+rVV10": [-3.1, -6.99, -7.7, -8.4], "optB88-vdW": [-2.94, -6.82, -7.54, -8.23], "RPBE": [-3.31, -7.19, -7.91, -8.6]}, "agreement": "The functionals agree on the sign at 300 °C, where they differ by up to 0.37 eV, or 5% of its mean size."}}, "decomposition_in_the_gas": {"method": "Single points in Gaussian bases in our DFT code, on PBE0-D3(BJ) structures, for the single steps that a search with the learned potential OrbMol-v2 found likeliest. Saddles have transition-state theory's rates, and bonds that break without one a ceiling, from rejoining at every collision. The rates are for 10 Pa of the vapour in 100 Pa of N2, and are forward ones alone, so less is lost where the products rejoin. Surfaces, chains and routes of several steps aren't counted, and can be far faster. Against 5 measured rates of silanes' and aluminium alkyls' eliminations at high pressure, the rates were off by a mean factor of 18.1 in ωB97M-V, 19.8 in PBE0-D3(BJ) and 86.0 in r²SCAN-D4. As free-energy barriers, in ωB97M-V, 8 differences between them of over 0.2 eV (0.68 on average) were 29% off, and 100% had the right sign. So ωB97M-V missed our pass mark (tenfold, with differences under 50% off and 85% right in sign). No transition metal's rate was checked, nor the slowing at low pressure. These rates aren't in the simulation.", "Ir(acac)(CO)2": {"fastest_at_400_°C": "Ir(acac)(CO)2 → Ir(acac)(CO) + CO", "log10 of a ceiling on the calculated channels' forward rate per second at 200, 300 and 400 °C": {"ωB97M-V": [-11.7, -6.4, -2.7], "PBE0-D3(BJ)": [-14.8, -9.0, -5.0], "r²SCAN-D4": [-15.8, -9.8, -5.7], "ωB97M(2)": [-13.8, -8.1, -4.2], "CCSD(T)": [-12.9, -7.4, -3.6]}}, "Al(CH3CH(CH2)CH3)3": {"fastest_at_400_°C": "Al(CH3CH(CH2)CH3)3 → AlH(CH3CH(CH2)CH3)2 + CH3C(CH2)CH3", "doubts": ["Some of these results are doubtful; see the notes after them."], "log10 of the calculated channels' forward rate per second at 200, 300 and 400 °C": {"ωB97M-V": [1.4, 3.6, 5.1], "PBE0-D3(BJ)": [2.2, 4.3, 5.7], "r²SCAN-D4": [3.6, 5.4, 6.4], "ωB97M(2)": [1.1, 3.3, 4.9], "CCSD(T)": [1.1, 3.3, 4.9]}, "notes_on_the_results": {"doubts": ["This molecule is one of the check's. At 140 °C and high pressure, ωB97M-V's rate for single molecules is 280 times too fast."]}}}}, "simulated_growth": {"about": "Simulated every 25 °C. Growth is the metal's atoms a nm² in the last cycle, and counts from 0.15. It's unlimited, as in chemical vapour deposition, if it's over 30 or if a dose of the precursor by itself still deposits over a quarter as much after 200 to 1,900 s of it, on the shared steps, which lack any traps or routes that this cycle's add. That deposit may then still be changing, by tenfold or more. What one reactant deposits otherwise is named at about that share, and etching is a net loss of the metal. Such rates assume an endless supply of gas. Self-limited growth needn't be saturated, since the cycle may clear the residues that stop a reactant by itself. A window is where growth is self-limited, the metal's share of the deposit is within 9 at.% of the film's, the precursor doesn't go on depositing with its residues, and no foreign solid is named. One is named only if it's favoured at the end of every dose (in unlimited growth, of the precursor's), among the elements and the incomplete set of compounds, nearly all binary, that were calculated. The face also has to hold over one atom a nm² of each of its foreign elements, even if only in whole ligands, so a solid may be favoured within a window too. Of several, the one that gains most for each of its atoms is named, though another may be more stable. All four functionals put every checked deposition from a halide, a carbonyl or RuO4 too far uphill, by about half of its enthalpy's mean size, so a lack of growth, or etching, may be false even where they agree.", "doubt": "Any metal from the precursor by itself grows at this compound face's rates, though it would soon cover the face, so such growth may be false. The precursor's carbon has no sink in the model's main runs, so any that stays shuts the face, and limits the growth by assumption. A lack of deposition by the precursor alone, or a window's upper end, is therefore no sign that it's stable. In the other limit, if its carbon can also become graphite with no barrier, which may be too easy, the precursor alone still stops up to 650 °C in rev-vdW-DF2. Other residues, or fragments that don't reach bare C, can still shut the face, so that is no sign of stability either.", "rev-vdW-DF2": {"outcomes": {"50 to 75 °C": "no growth of IrAl, with solid Al2O3 favoured", "100 to 175 °C": "no growth of IrAl, with solid C favoured", "200 to 350 °C": "no growth of IrAl, with solid Al2O3 favoured", "375 to 450 °C": "no growth of IrAl, with solid C favoured", "475 to 500 °C": "no growth of IrAl, with solid C favoured; the co-reactant by itself, from the clean face, goes on depositing its own metal", "525 to 650 °C": "the cycles deposit an excess of the co-reactant's metal, with solid C favoured; the co-reactant by itself, from the clean face, goes on depositing its own metal"}, "°C": [100, 150, 200, 250, 300, 350, 400], "Ir in a cycle": [0.011, 0, 0, 0, 0, 0, 0], "Al in a cycle": [0, 0, 0, 0, 0.051, 0.039, 0], "Ir from the precursor alone, with no sink for its carbon": [0.0086, 0, 0, 0, 0, 0, 0], "Ir from the precursor alone, if its residues can form solids, and its carbon graphite, with no barrier": [0.0086, 0, 0, 0, 0, 0, 0], "still_changing_in_the_last_cycle": "325 to 350 and 400 °C", "C left in broken ligands by its first dose": [6.8, 6.9, 10, 9.8, 9.3, 9.3, 9.4], "at_400_°C_where_the_cycles_give_no_growth": {"left_on_each_nm2": {"Al*": 12, "CHCCHCC*": 3.6, "Al(CH3CH(CH2)CH3)*": 3.2}, "most_limiting_step": "CH3CH(CH2)CH3* → CH3C(CH2)CH3* + H*, in the dose and purge of Al(CH3CH(CH2)CH3)3. Its barrier on the bare face is 0.51 eV. Made ten times faster both ways, it raises the growth a few cycles later from 6.9e-06 to 7.4e-05, the most of 36 tried that pile up no residue. Over the last 20 of 200 more cycles the mean growth is 8.4e-05 with that haste, and 7.2e-06 without."}}, "r²SCAN+rVV10": {"outcomes": {"50 to 125 °C": "no growth of IrAl, with solid Al2O3 favoured", "150 to 250 °C": "no growth of IrAl, with solid C favoured", "275 to 350 °C": "no growth of IrAl, with solid Al2O3 favoured", "375 to 525 °C": "no growth of IrAl, with solid C favoured", "550 to 575 °C": "no growth of IrAl, with solid C favoured; the co-reactant by itself, from the clean face, goes on depositing its own metal", "600 to 650 °C": "the cycles deposit an excess of the co-reactant's metal, with solid C favoured; the co-reactant by itself, from the clean face, goes on depositing its own metal"}, "°C": [100, 150, 200, 250, 300, 350, 400], "Ir in a cycle": [0, 0, 0, 0, 0, 0, 0], "Al in a cycle": [0, 0, 0, 0.0064, 0.011, 0.069, 0], "Ir from the precursor alone, with no sink for its carbon": [0, 0, 0, 0, 0, 0, 0], "Ir from the precursor alone, if its residues can form solids, and its carbon graphite, with no barrier": [0, 0, 0, 0, 0, 0, 0], "still_changing_in_the_last_cycle": "275 to 300 °C", "C left in broken ligands by its first dose": [8.2, 8.1, 9.2, 11, 11, 11, 10], "at_400_°C_where_the_cycles_give_no_growth": {"left_on_each_nm2": {"Al*": 12, "CHCCHCC*": 3.6, "Al(CH3CH(CH2)CH3)*": 3.2}, "most_limiting_step": "CH2CCHCCH* → CH2CCHCCH(g), in the dose and purge of Al(CH3CH(CH2)CH3)3. Its barrier on the bare face is 4.08 eV. Made ten times faster both ways, it raises the growth a few cycles later from 6.1e-08 to 1.5e-07, the most of 3 tried that pile up no residue. Over the last 20 of 200 more cycles the mean growth is 7e-07 with that haste, and 3.2e-08 without."}}, "optB88-vdW": {"outcomes": {"50 to 75 °C": "no growth of IrAl, with solid Al2O3 favoured", "100 to 200 °C": "no growth of IrAl, with solid C favoured", "225 to 425 °C": "no growth of IrAl, with solid Al2O3 favoured", "450 °C": "no growth of IrAl, with solid C favoured; the co-reactant by itself, from the clean face, goes on depositing its own metal", "475 to 550 °C": "the cycles deposit an excess of the co-reactant's metal, with solid C favoured; the co-reactant by itself, from the clean face, goes on depositing its own metal", "575 to 625 °C": "no growth of IrAl, with solid C favoured; the co-reactant by itself, from the clean face, goes on depositing its own metal", "650 °C": "the cycles deposit an excess of the co-reactant's metal, with solid C favoured; the co-reactant by itself, from the clean face, goes on depositing its own metal"}, "°C": [100, 150, 200, 250, 300, 350, 400], "Ir in a cycle": [0.024, 0, 0, 0, 0.013, 0, 0], "Al in a cycle": [0, 0, 0.016, 0.0085, 0.044, 0, 0], "Ir from the precursor alone, with no sink for its carbon": [0.0085, 0, 0, 0, 0, 0, 0], "Ir from the precursor alone, if its residues can form solids, and its carbon graphite, with no barrier": [0.0085, 0, 0, 0, 0, 0, 0], "still_changing_in_the_last_cycle": "275 to 300, 400 to 425 and 625 °C", "earlier_cycles_that_did_grow_where_the_last_doesn't,_if_ten_or_more": {"125 °C": 20}, "where_the_layer_swings_from_cycle_to_cycle_so_that_the_last_ones'_mean_is_given": "500, 550 and 650 °C", "C left in broken ligands by its first dose": [6.2, 6.8, 10, 9.9, 9.7, 9.7, 9.6], "at_400_°C_where_the_cycles_give_no_growth": {"left_on_each_nm2": {"Al*": 12, "CHCCHCC*": 2.8, "Al(acac)*": 2.7, "C2*": 0.83}, "most_limiting_step": "None was confirmed. Making CHCCHCC* → CHCC* + CHC* ten times faster both ways raises the growth a few cycles later from 0.00057 to 0.0011, the most of 25 tried that pile up no residue, but that gain fades. Over the last 20 of 200 more cycles the mean growth is 0.00035 with that haste, and 0.00034 without. No other step was followed so long."}}, "RPBE": {"outcomes": {"50 to 100 °C": "no growth of IrAl, with solid Al2O3 favoured", "125 to 250 °C": "no growth of IrAl, with solid C favoured", "275 °C": "no growth of IrAl, with solid Al2O3 favoured", "300 °C": "no growth of IrAl, with solid C favoured", "325 to 550 °C": "no growth of IrAl, with solid Al2O3 favoured", "575 to 600 °C": "self-limited growth, off the film's composition, with solid C favoured", "625 to 650 °C": "unlimited growth, off the film's composition, with solid C favoured"}, "°C": [100, 150, 200, 250, 300, 350, 400], "Ir in a cycle": [0, 0, 0, 0, 0, 0, 0], "Al in a cycle": [0, 0, 0, 0, 0, 0, 0], "Ir from the precursor alone, with no sink for its carbon": [0.011, 0.0068, 0, 0, 0, 0, 0], "Ir from the precursor alone, if its residues can form solids, and its carbon graphite, with no barrier": [0.011, 0.0068, 0, 0, 0, 0, 0], "still_changing_in_the_last_cycle": "550 to 600 °C", "C left in broken ligands by its first dose": [5.9, 4.7, 5.3, 8.8, 9.1, 8.8, 7.6], "at_400_°C_where_the_cycles_give_no_growth": {"left_on_each_nm2": {"O*": 4.2, "CHCCHCC*": 1.6, "Ir*": 0.2, "C2*": 0.12}}}, "rev-vdW-DF2, if every adsorbate crowds every other": {"50 to 75 °C": "no growth of IrAl, with solid Al2O3 favoured", "100 to 175 °C": "no growth of IrAl, with solid C favoured", "200 to 475 °C": "no growth of IrAl, with solid Al2O3 favoured", "500 to 650 °C": "no growth of IrAl, with solid C favoured"}}, "one_simulated_cycle": {"about": "Cycle 100 of rev-vdW-DF2's simulation at 400 °C, on each nm². Only the largest amounts are given.", "doses": [{"dose": "Ir(acac)(CO)2", "gases_given_off_less_taken_up": {}, "left_after_its_purge": {"Al*": 12, "CHCCHCC*": 3.6, "Al(CH3CH(CH2)CH3)*": 3.2}, "change_in_solids": {}}, {"dose": "Al(CH3CH(CH2)CH3)3", "gases_given_off_less_taken_up": {"CH3C(CH2)CH3(g)": 0.058, "H2(g)": 0.03, "Al(CH3CH(CH2)CH3)3(g)": -0.02}, "left_after_its_purge": {"Al*": 12, "CHCCHCC*": 3.6, "Al(CH3CH(CH2)CH3)*": 3.2}, "change_in_solids": {}}], "atoms_still_piling_up_in_each_cycle": {"Al": 0.018}}, "simulated_window_up_to_400_°C": {"rev-vdW-DF2": "none", "r²SCAN+rVV10": "none", "optB88-vdW": "none", "RPBE": "none", "agreement": "No functional has one.", "rev-vdW-DF2, if every adsorbate crowds every other": "none"}}